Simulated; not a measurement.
{"formula": "BaMo2(P2O7)2", "space_group": "C2/c", "property": "surface energy and band edges", "of": {"face": "(0 2 1)", "terminations": ["half a plane of O, with BaMo at 0.23 Å beneath it as cut", "half a plane of O, with 2 O at 0.25 Å and Mo at 0.48 Å beneath it as cut"]}, "method": {"name": "r²SCAN+U (U = 2.7 eV on Mo) on a slab", "program": "dft"}, "notes": ["The cut leaves half of one plane on each side, and a face that ends in a whole plane can have very different values.", "The slab's two sides differ, so its energy and stress are their means, and any pair of numbers is in the order of the terminations.", "With a U, the d or f electrons at a face may have several states, and no other was sought.", "The slab is bare and stoichiometric. A learned potential (PET-OMat) chose its cut.", "The remaining notes are on the crystal's structure and ground state.", "The gap in r²SCAN+U may be too narrow, but a U on Mo or W can also open a gap in a crystal that is really a metal.", "r²SCAN+U can choose the wrong magnetic order, or give one to a crystal that really has none."], "caution": "Some of these results are doubtful; see the notes after them.", "structure": {"cell": {"a": 10.884, "b": 10.68, "c": 9.871, "beta": 103.68}, "sites": [["Ba", "4c", 0.25, 0.25, 0], ["Mo", "4a", 0, 0, 0], ["Mo", "4e", 0, 0.4507, 0.25], ["P", "8f", 0.055, 0.3086, 0.5588], ["P", "8f", 0.2239, 0.0454, 0.301], ["O", "8f", 0.0154, 0.1783, 0.5937], ["O", "8f", 0.0379, 0.402, 0.9018], ["O", "8f", 0.0632, 0.3193, 0.4093], ["O", "8f", 0.1342, 0.0859, 0.1659], ["O", "8f", 0.1622, 0.0131, 0.4182], ["O", "8f", 0.1851, 0.4405, 0.2125], ["O", "8f", 0.1917, 0.3291, 0.6609]], "relaxed_in": "r²SCAN+U (U = 2.7 eV on Mo)", "starting_structure": "a measured one from the Crystallography Open Database", "slab": {"atoms": 210, "thickness_A": 23.3, "surface_cell": {"a": 10.88, "b": 11.41, "gamma": 74.2}}}, "values": {"mean_surface_energy_J_per_m2": null, "ionisation_energy_eV": null, "electron_affinity_eV": null}, "ground_state": {"method": "r²SCAN+U", "program": "dft", "energy_above_hull_meV_per_atom": 0, "magnetic_order": "ferrimagnetic", "kind_of_order_is_decided_in_this_method": false}, "notes_on_the_results": {"notes": ["Those differ slightly, which adds to the error of any difference between the runs, and can by itself fail a check.", "As cut, the slab has an electric field inside, from a polar cut or from charge that passes between its sides, and it wasn't relaxed. Another termination of this face needn't have one. Such a field tilts a slab's levels, and makes its energy depend on its thickness. So its figures are unreliable, and none is given as a value.", "The cut breaks 6.7 Ba–O (2.80 to 3.12 Å), 5.0 Mo–O (2.10 to 2.13 Å) and 0.8 P–O (1.52 Å) bonds per nm², besides 0.8 Ba–O (3.36 Å) contacts, for the two new faces together.", "The remaining notes are on the crystal's structure and ground state.", "The magnetic order is undecided, since the lowest states are too close to rank with confidence.", "The gap depends on the order: in r²SCAN+U and on the same k-points, another state, with opposed spins and no net moment, has a gap that is 0.08 eV wider."], "on_the_method": {"known_error": "None applies, since it gives no value."}}, "run_times": {"this_property": ["The learned potential PET-OMat, first guess at the structure, which DFT may not use (42 atoms): 14 s on 4 vCPUs (AMD EPYC).", "The learned potential PET-OMat, screening and relaxations of candidate slabs, 6 runs: from 11 s (at most 96 atoms) to 9.6 min (at most 96 atoms, 7 faces) on 16 vCPUs, summing to 29 min.", "r²SCAN+U relaxation in a fixed cell, 5 runs (spin-polarised, cell with vacuum): from 2.5 min (84 atoms, 4 k-points, 8 steps) to 15 min (126 atoms, 6 k-points, 10 steps) on 16 vCPUs (AMD EPYC), summing to 41 min.", "r²SCAN+U single point, 20 runs (spin-polarised): from 16 s (42 atoms, 20 k-points) to 51 min (126 atoms, 36 k-points, cell with vacuum) on 16 vCPUs (AMD EPYC), summing to 2.7 h.", "r²SCAN+U single point, 2 runs (210 atoms, 25 k-points, spin-polarised, cell with vacuum): 30 to 32 min each on 32 vCPUs (AMD EPYC).", "r²SCAN+U single point with band energies, 4 runs (spin-polarised): from 18 s (42 atoms, 12 k-points, bands at 1 k-point) to 20 min (126 atoms, 30 k-points, bands at 14 k-points, cell with vacuum) on 16 vCPUs (AMD EPYC), summing to 28 min.", "HSE06 single point, 3 runs (spin-polarised): from 59 s (42 atoms, 12 k-points) to 8.6 min (84 atoms, 4 k-points, cell with vacuum) on 16 vCPUs (AMD EPYC), summing to 16 min.", "PBEsol+U single point (42 atoms, 9 k-points, spin-polarised): 22 s on 4 vCPUs (AMD EPYC).", "HSE06 single point (42 atoms, 12 k-points, spin-polarised): 22 min on 16 vCPUs (Intel Xeon).", "Together these used 113 vCPU-hours.", "These runs were for 5 cuts of its faces together."]}}